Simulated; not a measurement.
{"formula": "Ba6SrZr(BO3)6", "space_group": "R-3", "property": "electronic permittivity and Born charges", "method": {"name": "HSE06 perturbation theory, with the ions held, on the structure from r²SCAN", "program": "dft", "known_error": "In our tests of HSE06 on 19 crystals without moments, the electronic permittivity was typically 2% from the measured one, and at worst 35% too low."}, "notes": ["The indices and the reflectance, at normal incidence, hold well below the gap and above the vibrations, and the polarisability is by Clausius and Mossotti's relation. A single permittivity is a mean over directions, and the single index and the reflectance follow from the mean electronic permittivity. The principal indices are listed lowest first, and the birefringence is their spread.", "Tensors have x along a and y in the plane of a and b, and a Born tensor is that of the atom at its site's listed position, with a row for each direction of the field. An element's sites are numbered in the structure's order.", "The structure's stability wasn't tested in HSE06.", "The remaining notes are on the crystal's structure and ground state.", "The gap in r²SCAN is typically 20 to 30% too narrow, by our tests."], "values": {"electronic_permittivity": 3.03, "refractive_index": 1.74, "principal_refractive_indices": [1.736, 1.736, 1.749], "birefringence": 0.013, "reflectance_below_the_gap": 0.073, "electronic_polarisability_Å3_per_formula_unit": 45.1, "electronic_permittivity_tensor": [[3.01, 0, 0], [0, 3.01, 0], [0, 0, 3.06]], "born_charges_e": [{"site": "Ba", "mean": 2.67, "tensor": [[2.75, 0.26, 0.18], [0.2, 2.74, 0.06], [0.23, -0.02, 2.53]]}, {"site": "Sr", "mean": 2.53, "tensor": [[2.36, -0.08, 0], [0.08, 2.36, 0], [0, 0, 2.86]]}, {"site": "Zr", "mean": 5.12, "tensor": [[5.14, 0.01, 0], [-0.01, 5.14, 0], [0, 0, 5.09]]}, {"site": "B", "mean": 2.12, "tensor": [[2.37, -0.86, -0.2], [-0.78, 1.33, -0.99], [-0.23, -0.69, 2.65]]}, {"site": "O1", "mean": -1.98, "tensor": [[-2.26, 0.44, -0.22], [0.52, -1.94, 0.38], [-0.28, 0.34, -1.73]]}, {"site": "O2", "mean": -1.94, "tensor": [[-1.89, -0.14, -0.01], [-0.26, -1.87, -0.34], [-0.15, -0.28, -2.06]]}, {"site": "O3", "mean": -2.15, "tensor": [[-1.62, 0.25, -0.19], [0.24, -2.11, 0.99], [-0.24, 1.05, -2.73]]}]}, "structure": {"cell": {"a": 12.982, "c": 9.627}, "sites": [["Ba", "18f", 0.0371, 0.4678, 0.3092], ["Sr", "3a", 0, 0, 0], ["Zr", "3b", 0, 0, 0.5], ["B", "18f", 0.0596, 0.1925, 0.2433], ["O", "18f", 0.0092, 0.2575, 0.1995], ["O", "18f", 0.0377, 0.8692, 0.1605], ["O", "18f", 0.0423, 0.1517, 0.3822]], "relaxed_in": "r²SCAN", "starting_structure": "a calculated one from the Materials Cloud three-dimensional crystals database, as copied in the data set Massive Atomic Diversity"}, "ground_state": {"method": "r²SCAN", "program": "dft", "energy_above_hull_meV_per_atom": 0, "magnetic_order": "none"}, "run_times": {"this_property": ["HSE06 single point (32 atoms, 2×2×2 k-mesh): 16 s on 16 vCPUs (AMD EPYC).", "HSE06 DFPT permittivity and Born charges with their ground state (32 atoms, 2×2×2 k-mesh): 9.0 min on 16 vCPUs (AMD EPYC).", "Together these used 2.5 vCPU-hours."]}}